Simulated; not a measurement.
{"formula": "Mn2RuPt9", "space_group": "P4/mmm", "property": "relaxed structure and formation energy", "method": {"name": "r²SCAN", "program": "our DFT code", "known_error": "On magnetic metals in our tests, it missed measured formation enthalpies by 0.08 eV per atom and volumes by 2% on average. Its competing phases and elements may have used any of our builds. Put on one zero, their energies agreed within 0.13 meV per atom in nine of ten, but about one magnetic run in fifty ended in another state."}, "notes": ["A learned potential took the relaxation's first steps, and DFT finished it. No distortion of lower symmetry was looked for, except any that an order of spins or orbitals brings, so the crystal may be unstable against one.", "The values with spin–orbit coupling rest on a further run, with no atom moved and the spins started along c. All the others leave it out. In our tests on six compounds, our DFT code and VASP differed by 0.01 eV per atom on average in the coupling's effect on the formation energy.", "The hull is built from a list of measured and predicted phases of these elements, in the same method. Most of those were relaxed by a learned potential and then loosely by DFT, which in a few left the potential's cell as it was.", "In our tests the cohesive energies of 22 transition metals missed by 0.4 eV per atom on average, and a compound carries its elements' errors in proportion.", "The states at the Fermi level are averaged over about 0.1 eV.", "A label such as Pt1 counts that element's sites, in the structure's order.", "The formation energy is relative to antiferromagnetic δ-Mn (lower in r²SCAN than its usual form), hcp Ru and fcc Pt.", "Our list of phases has no other structure of this formula, so none was compared.", "The magnetic orders were compared without spin–orbit coupling, which is strong on Ru, and can change which is lowest.", "r²SCAN can give a metal moments that are too large, or that the real one lacks, and can choose the wrong order."], "structure": {"cell": {"a": 3.918, "c": 11.787}, "sites": [["Mn", "2g", 0, 0, 0.3362], ["Ru", "1a", 0, 0, 0], ["Pt", "1c", 0.5, 0.5, 0], ["Pt", "2e", 0, 0.5, 0.5], ["Pt", "2h", 0.5, 0.5, 0.3338], ["Pt", "4i", 0, 0.5, 0.1669]], "relaxed_in": "r²SCAN", "before_relaxation": {"source": "a calculated one from the Alexandria database", "space_group": "P4/mmm", "cell": {"a": 3.932, "c": 11.82}, "sites": [["Mn", "2g", 0, 0, 0.334], ["Ru", "1a", 0, 0, 0], ["Pt", "1c", 0.5, 0.5, 0], ["Pt", "2e", 0, 0.5, 0.5], ["Pt", "2h", 0.5, 0.5, 0.3341], ["Pt", "4i", 0, 0.5, 0.1672]]}}, "values": {"formation_energy_eV_per_atom": -0.332, "energy_above_hull_meV_per_atom": 24, "cohesive_energy_eV_per_atom": 5.66, "band_gap_eV": 0.0, "states_at_fermi_level_per_eV_per_atom": 0.67, "unenhanced_sommerfeld_coefficient_mJ_per_K2_per_mol_of_atoms": 1.58, "density_g_per_cm3": 18.05, "volume_Å3_per_atom": 15.08, "magnetic_order": "ferromagnetic", "kind_of_order_is_decided_in_this_method": true, "net_moment_μB_per_formula_unit": 13.63, "formation_energy_with_spin_orbit_eV_per_atom": -0.315, "band_gap_with_spin_orbit_eV": 0.0, "states_at_fermi_level_with_spin_orbit_per_eV_per_atom": 0.71, "dimensions_of_bonding": 3, "is_polar": false, "nearest_neighbours_Å": {"Mn–Pt": 2.75, "Pt–Pt": 2.77, "Ru–Pt": 2.77}, "neighbours": {"Mn": "12 Pt (4 at 2.75, 4 at 2.77 and 4 at 2.80 Å) [cuboctahedron]", "Ru": "12 Pt (4 at 2.77 and 8 at 2.78 Å) [cuboctahedron]", "Pt1": "4 Ru at 2.77 Å and 8 Pt at 2.78 Å [cuboctahedron]", "Pt2": "4 Mn at 2.75 Å and 8 Pt at 2.77 Å [cuboctahedron]", "Pt3": "8 Pt (4 at 2.77 and 4 at 2.78 Å) and 4 Mn at 2.77 Å [cuboctahedron]", "Pt4": "8 Pt (4 at 2.77 and 4 at 2.78 Å), 2 Ru at 2.78 Å and 2 Mn at 2.80 Å [cuboctahedron]"}, "shortest_distances_of_other_pairs_Å": {"Mn–Mn": 3.86, "Ru–Ru": 3.92, "Mn–Ru": 3.96}, "lowest_mixture_of_other_formulas": [{"formula": "MnPt5", "space_group": "Cmmm", "share_of_atoms": 0.5, "formation_energy_eV_per_atom": -0.357, "structure_is_from": "Alexandria"}, {"formula": "MnPt3", "space_group": "Pm-3m", "share_of_atoms": 0.333, "formation_energy_eV_per_atom": -0.515, "structure_is_from": "the Materials Project"}, {"formula": "RuPt", "space_group": "P4/nmm", "share_of_atoms": 0.167, "formation_energy_eV_per_atom": -0.037, "structure_is_from": "Alexandria"}], "energy_above_that_mixture_meV_per_atom": 24}, "run_times": {"relaxation_and_ground_state": ["The learned potential PET-OMat, first guess at the structure, which DFT may not use (12 atoms): 8 s on 4 vCPUs (AMD EPYC).", "Our DFT code, r²SCAN single point, 9 runs (12 atoms, spin-polarised): from 19 s (50 k-points) to 90 s (243 k-points, light settings) on 4 vCPUs (Intel Xeon), summing to 6.0 min.", "Our DFT code, r²SCAN single point, 14 runs (spin-polarised): from 15 s (24 atoms, 98 k-points, light settings) to 2.8 min (48 atoms, 196 k-points) on 16 vCPUs (Intel Xeon), summing to 11 min.", "Our DFT code, r²SCAN relaxation, 6 runs (spin-polarised): from 17 s (12 atoms, 196 k-points, 5 steps) to 5.3 min (48 atoms, 196 k-points, 5 steps) on 16 vCPUs (Intel Xeon), summing to 11 min.", "Our DFT code, r²SCAN single point with band energies (12 atoms, 784 k-points, bands at 126 k-points, spin-polarised): 58 s on 16 vCPUs (Intel Xeon).", "Our DFT code, r²SCAN single point with density of states (12 atoms, 128 k-points, 1,024-point k-mesh for the density of states, spin-polarised): 26 s on 16 vCPUs (Intel Xeon).", "Our DFT code, r²SCAN+SOC single point with density of states (12 atoms, 128 k-points, 1,024-point k-mesh for the density of states): 92 s on 16 vCPUs (Intel Xeon).", "Together these used 7.0 vCPU-hours."]}}